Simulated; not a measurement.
{"step": "Si–Si + H₂O → Si–OH + H–Si", "site": "a vacancy of O", "place": "0.3 Å into the Si₀.₇₅Ge₀.₂₅ from interface 1, the upper (001) face of Si₀.₇₅Ge₀.₂₅ under SiO₂", "stack": "HfO₂/SiO₂ on Si₀.₇₅Ge₀.₂₅(001)", "series": ["the reactions of one O vacancy (at O99, a vacancy of O) in a stack of HfO₂/SiO₂ on Si₀.₇₅Ge₀.₂₅(001), by the reagent", "the step Si–Si + H₂O → Si–OH + H–Si, at the O vacancy of amorphous SiO₂ in a stack of HfO₂/SiO₂ on Si₀.₇₅Ge₀.₂₅(001), by its depth at interface 1, the upper (001) face of Si₀.₇₅Ge₀.₂₅ under SiO₂", "Si–Si + H₂O → Si–OH + H–Si, at the vacancy that O99 leaves in a stack of HfO₂/SiO₂ on Si(001), and in stacks of the same bonding, by the channel's share of Ge"], "model": "The clean cell has 289 atoms and is 10.9 × 10.9 Å in the plane. It repeats 16 Å of Si₀.₇₅Ge₀.₂₅, 6 Å of amorphous SiO₂, 10 Å of amorphous HfO₂ and 6 Å of amorphous SiO₂, with no vacuum. The cell is a periodic stack of 16 Å of Si₀.₇₅Ge₀.₂₅(001), at Si's r²SCAN lattice in the plane, and 10 Å of amorphous HfO₂, of about 9.5 g/cm³, with 6 Å of amorphous SiO₂ between them on each side. The alloy is ordered, and its outermost plane on each face is all Si. The channel's two faces have 24 Si–O and 4 Si–H bonds, and 2 Si–Si between their own atoms. The film has just enough oxygen to close every shell. The learned potentials NEP89 and PET-MAD melted the film and cooled it over about 160 ps, with restraints that kept the faces' chosen bonds, the layers and a small dipole, and kept it from crystallising. It was chosen from several such quenches for a clean gap and a weak field in the channel, in r²SCAN, as HfO₂/SiO₂ on Si(001), whose elements were then changed. r²SCAN made and undid 12 defects in it, to let it settle, and relaxed its atoms and its period. A real interface has many local structures, and this is only one model.", "method": "Plane-wave PAW DFT in our DFT code, with waves that fade out about a cutoff of 510 eV and end at 561, the one k-point (¼, ¼, ¼) and 0.01 eV of Gaussian smearing. A model of springs sketched routes for this step, with its possible partners and the sides from which they meet. A learned potential followed those, and proposed 4 routes. The meta-GGA r²SCAN took a single point at each one's top, and relaxed the ends of each, with all atoms free in a fixed lattice. It ran a climbing-image nudged elastic band of five inner images on 2 of them, and the one with about the lowest top is given, with a preference for the named bonds and for low ends. The screened hybrid HSE06 then relaxed that route's ends and band again. The values in the double range-separated hybrid HISS are single points on HSE06's structures. The values in r²SCAN+rVV10 and the GGA RPBE are single points on r²SCAN's structures. The periodic images of each stage's fitted dipole are removed by this study's own model of layered dielectrics. Every functional's start, top and end were solved with a search for lower electronic states. This is one step at one site of one model, and another mechanism can be lower. The energies have no vibrations, tunnelling or temperature.", "known_errors": "Against 10 measured activation energies of H₂'s reaction with dangling bonds and of the H's loss, with zero-point terms, HSE06 was 0.35 eV off on average (16% of their size). That missed our marks, but beat predicting no change between like cases. The others' mean misses were: HISS 0.36 eV (17%), r²SCAN 0.39 eV (18%). At the Si and Ge of a channel, its barriers counted from H₂ in the gas were on average 0.33 eV too low (21%), and its energies to free an H atom 0.48 eV too high (18%). Some of the measured barriers count from H₂ dissolved in the oxide, which could move that first error by 0.1 eV (6%) either way. Those are all in Si, SiGe, SiC or SiO₂, and no other material's, passivant's or step's energy was checked. In 162 cases drawn at random, a wider search from another seed found a top over 0.1 eV lower in r²SCAN for 11, by up to 1.05 eV (65% of its barrier). In 124 cases, VASP's r²SCAN barrier on the same structures differed by 0.01 eV on average (0.9%). A site alone was relaxed once from the clean stack's structure, with no search for lower forms. ", "notes": ["In HSE06 the molecule starts bonded to Hf140, 1.45 eV under the separated parts, so the barrier from the start includes freeing it from there."], "conventions": "The reaction energy is the end's less the start's. Each is this route's own local minimum, with the reactants or the products side by side, and their lowest form can lie well under it. Atoms keep their numbers in the clean stack, but for added ones and the site's own H, which follow those, and z runs across the layers. Each near atom is given in one periodic image, so a bond may cross the cell's edge. An IAO charge is an atom's charge in our DFT code's intrinsic atomic orbitals.", "bonds_in_HSE06": {"broken": ["Si95–Si96", "Hf140–O290", "O290–H292"], "formed": ["Si95–H292", "Si96–O290"]}, "barrier_eV": {"HSE06": 3.3, "HISS": 3.52, "r²SCAN": 3.2, "r²SCAN+rVV10": 3.21, "RPBE": 3.08}, "reverse_barrier_eV": {"HSE06": 1.69, "HISS": 1.91, "r²SCAN": 1.67, "r²SCAN+rVV10": 1.65, "RPBE": 1.46}, "reaction_energy_eV": {"HSE06": 1.61, "HISS": 1.61, "r²SCAN": 1.53, "r²SCAN+rVV10": 1.56, "RPBE": 1.62}, "eV over the neutral site alone and H₂O in the gas": {"start": {"HSE06": -1.45, "HISS": -1.58, "r²SCAN": -1.64, "r²SCAN+rVV10": -1.84, "RPBE": -0.96}, "top": {"HSE06": 1.85, "HISS": 1.95, "r²SCAN": 1.56, "r²SCAN+rVV10": 1.37, "RPBE": 2.13}, "end": {"HSE06": 0.16, "HISS": 0.03, "r²SCAN": -0.11, "r²SCAN+rVV10": -0.28, "RPBE": 0.66}}, "agreement_of_the_functionals": {"spread_of_the_barrier": "0.44 eV, or 13% of HSE06's barrier", "all_give_the_reaction_energy_one_sign": true}, "paths": {"HSE06": {"distance_along_it_angstrom": [0.0, 1.5, 2.56, 3.83, 5.39, 6.68, 7.7], "uncorrected_energy_eV": [0.0, 0.37, 1.01, 1.54, 3.29, 1.67, 1.6], "lengths_angstrom": {"Si95–Si96": [2.5, 2.5, 2.5, 2.54, 3.02, 3.35, 3.42], "Si95–H292": [4.07, 3.29, 2.87, 2.46, 1.76, 1.53, 1.51], "Si96–O290": [4.7, 4.06, 3.57, 2.73, 1.88, 1.68, 1.67], "Hf140–O290": [2.17, 2.37, 3.09, 4.12, 4.63, 4.68, 4.82], "O290–H292": [0.99, 0.97, 0.97, 0.96, 1.26, 2.28, 2.29]}}, "r²SCAN": {"distance_along_it_angstrom": [0.0, 1.35, 2.65, 4.07, 5.33, 6.49, 7.44], "uncorrected_energy_eV": [0.0, 0.3, 1.06, 1.79, 3.19, 1.64, 1.52], "lengths_angstrom": {"Si95–Si96": [2.5, 2.5, 2.51, 2.61, 3.01, 3.34, 3.35], "Si95–H292": [4.06, 3.37, 2.81, 2.3, 1.77, 1.54, 1.53], "Si96–O290": [4.68, 4.13, 3.51, 2.71, 1.91, 1.69, 1.68], "Hf140–O290": [2.17, 2.31, 3.19, 4.16, 4.62, 4.64, 4.8], "O290–H292": [1.0, 0.97, 0.97, 0.97, 1.26, 2.25, 2.3]}}}, "hydrogen's_vibrations_in_r²SCAN": {"moving_atoms_with_all_others_held": ["H292"], "harmonic_modes_per_cm": {"start": [840, 1295, 2995], "top": ["1221i", 840, 1538], "end": [594, 997, 1822]}, "zero_point_energy_to_add_eV": {"barrier": {"H": -0.171, "D": -0.121}, "reverse_barrier": {"H": -0.064, "D": -0.045}, "reaction_energy": {"H": -0.106, "D": -0.075}}}, "rates": {"about": "Estimates as (kT/h) exp(−barrier/kT), with any zero-point term above, and with no entropy or tunnelling. They are for atoms that already lie as at that end, so the supply of a reactant isn't in them. A barrier under 0.15 eV has none, nor has a path with no top between its ends, or an end that is held or that lies over a dip. The isotope ratio is from the harmonic partition functions of the modes above. An error of 0.1 eV is a factor of 18 at 125 °C, and of 6 at 400 °C.", "forward at 125 °C": {"log10_per_second": {"HSE06": -26.7, "HISS": -29.5, "r²SCAN": -25.4, "r²SCAN+rVV10": -25.5, "RPBE": -23.9}, "spread_in_decades": 5.6, "rate_over_that_with_D_for_every_moving_H": 4.3}, "forward at 400 °C": {"log10_per_second": {"HSE06": -10.3, "HISS": -11.9, "r²SCAN": -9.5, "r²SCAN+rVV10": -9.6, "RPBE": -8.6}, "spread_in_decades": 3.3, "rate_over_that_with_D_for_every_moving_H": 2.4}, "reverse at 125 °C": {"log10_per_second": {"HSE06": -7.7, "HISS": -10.4, "r²SCAN": -7.4, "r²SCAN+rVV10": -7.2, "RPBE": -4.8}, "spread_in_decades": 5.6, "rate_over_that_with_D_for_every_moving_H": 1.9}, "reverse at 400 °C": {"log10_per_second": {"HSE06": 1.0, "HISS": -0.7, "r²SCAN": 1.1, "r²SCAN+rVV10": 1.3, "RPBE": 2.7}, "spread_in_decades": 3.4, "rate_over_that_with_D_for_every_moving_H": 1.6}}, "electrons_in_HSE06": {"gap of Si₀.₇₅Ge₀.₂₅, eV": 0.91, "start": {"iao_charges": {"O290": -0.69, "H291": 0.44, "H292": 0.4, "Si96": 0.56, "Si95": 0.54}}, "top": {"iao_charges": {"O290": -0.76, "H291": 0.41, "H292": 0.18, "Si96": 0.9, "Si95": 0.48}}, "end": {"iao_charges": {"O290": -0.84, "H291": 0.4, "H292": -0.17, "Si96": 1.08, "Si95": 0.72}}}, "ends_in_HSE06": {"start": [{"atom": "O290", "bonds_angstrom": {"H291": 0.962, "H292": 0.994, "Hf140": 2.172}, "bond_angles_degrees": [109.9, 112.0, 112.3]}, {"atom": "H291", "bonds_angstrom": {"O290": 0.962}}, {"atom": "H292", "bonds_angstrom": {"O290": 0.994}}, {"atom": "Si96", "bonds_angstrom": {"O107": 1.676, "Si88": 2.375, "Ge87": 2.46, "Si95": 2.498}, "bond_angles_degrees": [98.2, 101.9, 106.8, 112.1, 114.2, 121.6]}, {"atom": "Si95", "bonds_angstrom": {"O106": 1.661, "Si84": 2.376, "Si85": 2.405, "Si96": 2.498}, "bond_angles_degrees": [103.3, 103.8, 108.7, 110.9, 111.2, 119.1]}], "end": [{"atom": "O290", "bonds_angstrom": {"H291": 0.96, "Si96": 1.667}, "bond_angles_degrees": [117.4]}, {"atom": "H291", "bonds_angstrom": {"O290": 0.96}}, {"atom": "H292", "bonds_angstrom": {"Si95": 1.509}}, {"atom": "Si96", "bonds_angstrom": {"O107": 1.654, "O290": 1.667, "Ge87": 2.449, "Si88": 2.493}, "bond_angles_degrees": [88.2, 96.8, 97.8, 99.2, 140.7, 146.1]}, {"atom": "Si95", "bonds_angstrom": {"H292": 1.509, "O106": 1.637, "Si84": 2.33, "Si85": 2.343}, "bond_angles_degrees": [87.5, 104.6, 108.4, 109.9, 118.0, 123.5]}]}, "near_atoms_in_HSE06_angstrom": {"start": {"H292": [-0.86, -0.18, 3.07], "O290": [-1.08, 0.78, 3.19], "Si95": [-0.32, -1.28, -0.81], "Si96": [1.59, 0.32, -0.66], "H291": [-0.7, 1.3, 2.46], "O106": [-0.97, -1.58, 0.69], "O107": [2.19, 0.53, 0.89], "Si84": [-2.13, -0.34, -2.04], "Ge87": [0.58, 2.19, -1.91], "Si160": [-0.97, -2.57, 1.96], "Si93": [-1.39, 3.14, -0.87], "Si92": [-3.2, 1.5, -0.9], "O169": [-0.41, -1.72, 3.23], "Ge79": [-0.76, 0.93, -3.55], "Si88": [3.25, -0.44, -2.18], "Si85": [0.59, -3.11, -2.07], "H104": [-1.12, 3.57, 0.54], "Si175": [3.27, 0.18, 2.08], "O220": [0.18, -3.65, 1.7], "Ge80": [1.92, -1.82, -3.61], "O129": [3.67, -1.38, 1.93], "O242": [2.55, 0.44, 3.53], "O97": [3.41, -3.18, -0.47], "O236": [-2.47, -3.01, 2.39], "O201": [0.29, 2.91, 3.91], "Si94": [2.3, -4.31, -0.95], "Si282": [-0.01, -2.13, 4.77], "O101": [-3.32, -3.97, 0.28], "Si76": [-3.41, -1.72, -3.52], "O139": [-0.05, -0.65, 5.45], "Hf140": [-0.45, 1.54, 5.12], "O252": [1.4, 1.28, 5.91], "O173": [-2.23, 0.96, 5.94], "O143": [-3.13, -1.51, 5.59]}, "top, those over 0.1 Å from the start": {"H292": [0.0, 0.0, 0.0], "O290": [0.19, 1.05, 0.67], "Si95": [-0.5, -1.46, -0.86], "Si96": [1.63, 0.66, -0.48], "H291": [0.38, 0.87, 1.6], "O106": [-1.12, -1.89, 0.61], "O107": [2.62, 0.66, 0.85], "Ge87": [0.56, 2.28, -1.98], "Si160": [-1.03, -2.63, 2.03], "Si88": [3.14, -0.39, -2.1], "Si175": [3.48, 0.17, 2.14], "O220": [0.11, -3.77, 1.91], "O242": [2.66, 0.45, 3.54], "O236": [-2.53, -3.04, 2.5], "O201": [0.31, 2.73, 3.89], "Hf140": [-0.39, 1.5, 5.24], "O173": [-2.24, 0.93, 5.79]}, "end, those over 0.1 Å from the start": {"H292": [0.64, -0.83, -1.08], "O290": [0.28, 0.79, 0.51], "Si95": [-0.62, -1.65, -0.98], "Si96": [1.69, 0.8, -0.39], "H291": [0.29, 0.3, 1.34], "O106": [-1.03, -1.79, 0.6], "O107": [2.75, 0.84, 0.88], "Si84": [-2.23, -0.39, -2.11], "Ge87": [0.57, 2.3, -1.97], "Si88": [3.09, -0.4, -2.06], "Si85": [0.5, -3.32, -2.18], "Si175": [3.54, 0.26, 2.16], "O220": [0.12, -3.74, 1.85], "Ge80": [1.84, -1.83, -3.55], "O242": [2.7, 0.5, 3.56], "O97": [3.3, -3.19, -0.49], "O201": [0.33, 2.8, 3.9], "Si76": [-3.51, -1.75, -3.58], "Hf140": [-0.37, 1.54, 5.23], "O252": [1.48, 1.28, 5.97], "O173": [-2.22, 0.97, 5.79]}}, "other_routes_in_r²SCAN": ["Its top lies 0.09 eV over the given one's."], "run_times": ["r²SCAN relaxation in our DFT code (289 atoms): 197 s on 16 vCPUs (AMD EPYC).", "r²SCAN single point with a search for lower states in our DFT code, 5 runs (288 to 291 atoms): 242 to 673 s each on 32 vCPUs (AMD EPYC, Intel Xeon).", "sketches of the reaction's routes from a model of springs: 3 s on 2 vCPUs (AMD EPYC).", "searches for saddles and their ends with a learned potential, and not DFT (291 atoms): 71 s on one shared H100.", "r²SCAN single point in our DFT code, 4 runs (291 atoms): 291 to 350 s each on 16 vCPUs (Intel Xeon).", "r²SCAN relaxation of a reaction's end in our DFT code, 9 runs (288 to 291 atoms): 209 to 722 s each on 16 vCPUs (AMD EPYC 9755, AMD EPYC 9R45, Intel Xeon, Intel Xeon 6975P-C).", "r²SCAN elastic band in our DFT code, 2 runs (291 atoms): 1,232 to 1,945 s each on 32 vCPUs (AMD EPYC, Intel Xeon).", "HSE06 relaxation in our DFT code (289 atoms): 642 s on 32 vCPUs (AMD EPYC).", "HSE06 single point with a search for lower states in our DFT code (289 atoms): 87 s on one H200.", "HSE06 relaxation of a reaction's end in our DFT code, 2 runs (291 atoms): 446 to 1,030 s each on 32 vCPUs (AMD EPYC, Intel Xeon).", "HSE06 elastic band in our DFT code (291 atoms): 4,418 s on 60 vCPUs (AMD EPYC).", "HSE06 single point with a search for lower states in our DFT code, 4 runs (288 to 291 atoms): 81 to 90 s each on one H100.", "HSE06 relaxation of a reaction's end in our DFT code (288 atoms): 29 s on one H100.", "HISS single point with a search for lower states in our DFT code, 5 runs (288 to 291 atoms): 98 to 110 s each on one H100.", "RPBE single point with a search for lower states in our DFT code, 5 runs (288 to 291 atoms): 91 to 304 s each on 32 vCPUs (AMD EPYC, AMD EPYC 9755, Intel Xeon).", "r²SCAN+rVV10 single point with a search for lower states in our DFT code, 5 runs (288 to 291 atoms): 119 to 367 s each on 32 vCPUs (AMD EPYC, AMD EPYC 9755, Intel Xeon).", "r²SCAN displacements of hydrogen in our DFT code, 3 runs (291 atoms): 331 to 896 s each on 16 vCPUs (AMD EPYC, AMD EPYC 9755, Intel Xeon)."]}